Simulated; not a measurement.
{"formula": "Mn7FeO10Cl3", "space_group": "Fm-3m", "property": "effective masses", "method": {"name": "r²SCAN+U without spin–orbit coupling or phonons, as the bare bands' conductivity masses, averaged over each edge's carriers at 300 K", "program": "The DFT code and BoltzTraP2 26.3.1"}, "notes": ["The distance to the next band is the least at one k-point, among the states within 0.1 eV of the edge.", "A density-of-states mass is that of one band with both spins which would hold as many carriers.", "The moments are held in their order, which a real crystal may have lost at 300 K. Another order, even of nearly the same energy, can halve or double a heavy mass.", "These masses can depend strongly on the U, and with the same U two codes differed by a quarter in one of our tests. Real carriers in such a crystal may hop as small polarons, which are left out.", "The remaining notes are on the crystal's structure and ground state.", "In our tests on oxides, the gap in r²SCAN with a U missed measured ones by 0.5 eV on average, and was about as often too wide as too narrow.", "r²SCAN+U can choose the wrong magnetic order, or give one to a crystal that really has none."], "caution": "Some of these results are doubtful; see the notes after them.", "values": {"electron_mass_mₑ": 1.1, "electron_density_of_states_mass_mₑ": 0.63, "effective_density_of_conduction_states_at_300_K_per_cm3": 1.3e+19, "conduction_bottom_at": "Γ", "distance_to_the_next_conduction_band_of_its_spin_eV": 0.34, "distance_to_the_conduction_bottom_of_the_other_spin_eV": 1.39, "hole_mass_mₑ": 13, "hole_density_of_states_mass_mₑ": 12, "effective_density_of_valence_states_at_300_K_per_cm3": 1.1e+21, "valence_top_at": "L", "distance_to_the_next_valence_band_of_its_spin_eV": 0.0, "distance_to_the_valence_top_of_the_other_spin_eV": 0.44}, "structure": {"cell": {"a": 13.144}, "sites": [["Mn", "4a", 0, 0, 0], ["Mn", "4b", 0.5, 0.5, 0.5], ["Mn", "48h", 0, 0.1761, 0.1761], ["Fe", "8c", 0.25, 0.25, 0.25], ["O", "32f", 0.1006, 0.1006, 0.1006], ["O", "48g", 0.0955, 0.25, 0.25], ["Cl", "24e", 0.3037, 0, 0]], "relaxed_in": "r²SCAN+U (U = 1.7 eV on Mn and 2.5 eV on Fe)", "starting_structure": "a calculated one from the Materials Project"}, "ground_state": {"method": "r²SCAN+U", "program": "dft", "energy_above_hull_meV_per_atom": 0, "magnetic_order": "ferrimagnetic", "kind_of_order_is_decided_in_this_method": false}, "notes_on_the_results": {"notes": ["HSE06 puts the conduction bottom at L, so the electrons' masses may differ from these.", "The gap of these bands, 1.60 eV, is well under HSE06's, 2.93, but HSE06 can overstate the gaps of such compounds, so either may be the nearer.", "The remaining notes are on the crystal's structure and ground state.", "The magnetic order is undecided, since the lowest states are too close to rank with confidence.", "The gap depends on the order: in r²SCAN+U and on the same k-points, another state, with opposed spins and no net moment, has a gap that is 0.23 eV wider."], "on_the_method": {"known_error": "We have no test on magnets or on bands as narrow as its holes', whose masses depend strongly on the functional and the U, and whose real carriers often hop as small polarons."}}, "run_times": {"this_property": ["r²SCAN+U single point with band energies, 7 runs (42 atoms, 4×4×4 k-mesh, spin-polarised): from 22 s (bands at 10 k-points) to 2.8 min (bands at 160 k-points) on 16 vCPUs (AMD EPYC), summing to 12 min.", "BoltzTraP2, band interpolation and Boltzmann transport (42 atoms, 15 bands, 70 irreducible k-points): 6 s on 4 vCPUs (Intel Xeon).", "Together these used 3.1 vCPU-hours."]}}